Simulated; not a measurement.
{"formula": "Ac4Rh3", "space_group": "C2/m", "property": "relaxed structure and formation energy", "method": {"name": "r²SCAN", "program": "dft", "known_error": "On alloys and other crystals with few anions or none in our tests, it missed measured formation enthalpies by 0.05 eV per atom and volumes by 1.5% on average."}, "notes": ["A learned potential took the relaxation's first steps, and DFT finished it. No distortion of lower symmetry was looked for, except any that an order of spins or orbitals brings, so the crystal may be unstable against one.", "The values with spin–orbit coupling rest on a further run, with no atom moved. All the others leave it out.", "The hull is built from a list of measured and predicted phases of these elements, in the same method. Most of those were relaxed by a learned potential and then loosely by DFT, which in a few left the potential's cell as it was.", "In our tests the cohesive energies of 22 transition metals missed by 0.4 eV per atom on average, and a compound carries its elements' errors in proportion.", "The states at the Fermi level are averaged over about 0.1 eV.", "A label such as Ac1 counts that element's sites, in the structure's order.", "The formation energy is relative to fcc Ac and fcc Rh.", "Actinium has no stable isotope, so this crystal is radioactive."], "structure": {"cell": {"a": 15.157, "b": 4.452, "c": 7.505, "beta": 119.49}, "sites": [["Ac", "4i", 0.134, 0, 0.7998], ["Ac", "4i", 0.3755, 0, 0.7071], ["Rh", "2a", 0, 0, 0], ["Rh", "4i", 0.2396, 0, 0.24]], "relaxed_in": "r²SCAN", "before_relaxation": {"source": "a calculated one from the Alexandria database", "space_group": "C2/m", "cell": {"a": 15.135, "b": 4.455, "c": 7.508, "beta": 119.22}, "sites": [["Ac", "4i", 0.1335, 0, 0.798], ["Ac", "4i", 0.3764, 0, 0.7055], ["Rh", "2a", 0, 0, 0], ["Rh", "4i", 0.2401, 0, 0.2413]]}}, "values": {"formation_energy_eV_per_atom": -0.677, "energy_above_hull_meV_per_atom": 7, "cohesive_energy_eV_per_atom": 5.02, "band_gap_eV": 0.0, "states_at_fermi_level_per_eV_per_atom": 0.59, "unenhanced_sommerfeld_coefficient_mJ_per_K2_per_mol_of_atoms": 1.4, "density_g_per_cm3": 9.17, "volume_Å3_per_atom": 31.49, "magnetic_order": "none", "formation_energy_with_spin_orbit_eV_per_atom": -0.679, "band_gap_with_spin_orbit_eV": 0.0, "states_at_fermi_level_with_spin_orbit_per_eV_per_atom": 0.59, "dimensions_of_bonding": 3, "is_polar": false, "nearest_neighbours_Å": {"Ac–Rh": 2.88}, "neighbours": {"Ac1": "4 Rh (1 at 2.88, 2 at 3.05 and 1 at 3.06 Å) and 3 Ac (2 at 3.99 and 1 at 4.05 Å)", "Ac2": "5 Rh (2 at 2.97, 2 at 3.04 and 1 at 3.07 Å) and 6 Ac at 4.05 to 4.26 Å", "Rh1": "6 Ac (4 at 3.04 and 2 at 3.06 Å) and 2 Rh at 3.16 Å", "Rh2": "6 Ac at 2.88 to 3.07 Å and 1 Rh at 3.16 Å"}, "lowest_mixture_of_other_formulas": [{"formula": "AcRh", "space_group": "P6_3/mmc", "share_of_atoms": 0.571, "formation_energy_eV_per_atom": -0.747, "structure_is_by_analogy": true}, {"formula": "Ac2Rh", "space_group": "R-3m", "share_of_atoms": 0.429, "formation_energy_eV_per_atom": -0.6, "structure_is_by_analogy": true}], "energy_above_that_mixture_meV_per_atom": 7}, "notes_on_the_results": {"notes": ["An estimate puts this formula's other structure higher. It rests on a stored DFT result in the DFT code's r²SCAN+rVV10, shifted by a fit to the scale of the DFT code's r²SCAN. Only the shift depends on a structure that a learned potential relaxed. The nearest is in space group I-43d, and is estimated to lie about 50 meV per atom higher.", "The relaxed crystal is itself among the listed phases, one from Alexandria.", "No lower state came from starting with parallel or opposed spins. The first, coarse run had moments, which died in the relaxation."]}, "run_times": {"relaxation_and_ground_state": ["The learned potential PET-MAD, first guess at the structure, which DFT may not use (7 atoms): 12 s on 4 vCPUs (Intel Xeon).", "r²SCAN single point, 9 runs (7 atoms): from 16 s (45 k-points, spin-polarised) to 3.2 min (144 k-points, spin-polarised, light settings) on 4 vCPUs, summing to 14 min.", "r²SCAN single point, 3 runs (14 atoms, spin-polarised, light settings): from 49 s to 91 s (both of those: 72 k-points) on 16 vCPUs (Intel Xeon), summing to 3.5 min.", "r²SCAN relaxation, 2 runs (7 atoms, 200 k-points, spin-polarised, 9 steps): 4.2 to 5.0 min each on 16 vCPUs (Intel Xeon).", "r²SCAN single point with band energies (7 atoms, 225 k-points, bands at 281 k-points): 38 s on 16 vCPUs (Intel Xeon).", "r²SCAN single point with density of states (7 atoms, 108 k-points, 864-point k-mesh for the density of states): 20 s on 16 vCPUs (Intel Xeon).", "r²SCAN+SOC single point with density of states (7 atoms, 108 k-points, 864-point k-mesh for the density of states): 7.3 min on 16 vCPUs (Intel Xeon).", "Together these used 6.5 vCPU-hours."]}}